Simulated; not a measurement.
{"series": ["HfO2 with 4 La on cation sites and 2 anion vacancies, in a cell of 32 formula units, stress-free: the dopants' arrangement changes", "HfO2 with 4 X on cation sites and 2 anion vacancies, in a cell of 32 formula units, with the dopants filling adjacent cation planes in turn, normal to the polar phase's c axis, stress-free: the element X changes", "HfO2 with 2n La on cation sites and n anion vacancies, in a cell of 32 formula units, with the dopants filling adjacent cation planes in turn, normal to the polar phase's c axis, stress-free: the number n changes"], "method": "Plane-wave PAW DFT in our DFT code, with static nuclei, in a neutral periodic cell of 32 formula units, Hf28La4O62. Structures were searched with the learned potential PET-MAD, which also proposed the steps, and relaxed on r²SCAN+rVV10's forces at the k-point (¼, ¼, ¼). Values in r²SCAN, PBEsol and LDA are each relaxed again in that functional, on its own lattice, and HSE06's are single points on the r²SCAN+rVV10 structures. Energies, gaps and charges are taken on four k-points that include Γ, after a search for lower electronic states, which also tries spin in the main method, and in the others if the gap is narrow. A gap is between the last filled and the first empty level there, a defect's included. The smooth cutoff is centred at 570 eV, or 510 eV in HSE06. The cell's edges are free and its angles held, but for the monoclinic phase's own. The polar phase's long axis is a, its polar and spacer layers alternate along b, and its polar axis is c. Space groups are those of the pure oxides. Each phase was tested for a plateau by relaxing its atoms further, towards 0.001 eV/Å, and then its cell if they moved, and any fall of over 0.5 meV per formula unit was kept. Coordinations are Hoppe's effective ones, with their weighted bond lengths. PET-MAD tried each compensating vacancy or guest anion on each site in turn, separately in each stress-free phase. With several such vacancies that reaches only a few of their arrangements, so a phase's lowest one may lie several to tens of meV per formula unit under the one that is given. The search for the tetragonal phase leans against forms in which Hf and Zr lose their eighth bond, and of two searches for a sevenfold phase, one that keeps it whole is preferred to one that half collapses. Two cells' levels are lined up by the mean electrostatic potential at their O atoms. There is no vibrational, surface or interface energy.", "known_errors": ["The checks against measurements give mean differences, for r²SCAN+rVV10 unless another method is named. Our marks were set beforehand. A value's is in brackets, and changes between compositions or stresses have to be within 50% of their size, with 80% going the right way.", "The polar phase's lattice constants, against measured ones of HfO2 with Ce, Y or Zr and of ZrO2: 0.6% off on 16 values (mark 1%). This met our marks.", "The HSE06 gap, against a film of Hf0.5Zr0.5O2: 6% too high on 1 value (mark 10%). This met our marks.", "The tetragonal phase's energy over the monoclinic's at 0 K, against the heats of that change in hot HfO2 and ZrO2: 28% too high on 2 values (mark 30%); the change is 98% off. This missed our marks.", "Whether the dopants with which one lab found a high remanent polarisation (Y, La, Sr, Ba, Nd, Sm and Er) favour polar over monoclinic HfO2, at 6.25%, more than those with a low one (Al, Ga, In, Mg, Co and Ni): 42 of 42 pairs go the right way. This met our marks. The order within either group wasn't tested.", "Which way HfO2's phases move with more Y, Sr, Ba, Mg or Ce, against experiment: 5 of 6 go the right way. This met our marks. The wrong one is Mg's.", "Other dopants weren't checked, nor the effects of vacancies or strain.", "VASP's r²SCAN+rVV10 differs by 6% on 23 energies (of 36 meV per formula unit on average).", "In undoped crystals, on 33 energies (of 47 meV per formula unit on average), the differences from the RPA are 6% for r²SCAN+rVV10, 33% for r²SCAN, 13% for PBEsol, 35% for LDA and 50% for HSE06.", "A doped cell's stress-free phases are searched twice, the second time harder. So a lower form may remain.", "Another quasi-random arrangement of the dopants changed 84 energies between phases by 24% on average, and 28 meV per formula unit at most."], "doubts": ["Some of these results are doubtful; see the notes after them."], "energy_over_the_polar_phase_meV_per_formula_unit": {"monoclinic (P2₁/c)": {"r²SCAN+rVV10": 5.1, "r²SCAN": -11.3, "PBEsol": -5.0, "LDA": 11.1, "HSE06": -19.3, "methods_agree_on_the_sign": "no"}, "antipolar orthorhombic (Pbca)": {"r²SCAN+rVV10": -16.4, "r²SCAN": -15.3, "PBEsol": -12.0, "LDA": -11.5, "HSE06": -13.9, "methods_agree_on_the_sign": "yes"}, "tetragonal (P4₂/nmc)": {"r²SCAN+rVV10": -25.5, "r²SCAN": -25.8, "PBEsol": -22.5, "LDA": -26.5, "HSE06": -28.0, "methods_agree_on_the_sign": "yes"}, "non-polar orthorhombic (Pbcn)": {"r²SCAN+rVV10": 75.4, "r²SCAN": 44.2, "PBEsol": 76.1, "HSE06": 34.6, "methods_agree_on_the_sign": "yes among these, but there is no value in LDA"}}, "lowest_of_these": {"r²SCAN+rVV10": "tetragonal", "r²SCAN": "tetragonal", "PBEsol": "tetragonal", "LDA": "tetragonal", "HSE06": "tetragonal"}, "changes": {"the polar phase's own energy, in meV per formula unit": {"r²SCAN+rVV10": -17.7, "r²SCAN": -15.3, "PBEsol": -16.5, "LDA": -20.1, "HSE06": -14.0, "methods_agree_on_the_sign": "yes"}, "the monoclinic (P2₁/c) phase's energy over the polar phase's, in meV per formula unit": {"r²SCAN+rVV10": 7.6, "r²SCAN": 7.4, "PBEsol": 12.4, "LDA": 14.0, "HSE06": 10.1, "methods_agree_on_the_sign": "yes"}, "the antipolar orthorhombic (Pbca) phase's energy over the polar phase's, in meV per formula unit": {"r²SCAN+rVV10": -12.4, "r²SCAN": -14.6, "PBEsol": -10.5, "LDA": -8.4, "HSE06": -16.6, "methods_agree_on_the_sign": "yes"}, "the tetragonal (P4₂/nmc) phase's energy over the polar phase's, in meV per formula unit": {"LDA": -0.9, "methods_agree_on_the_sign": "too close to tell", "note": "In the other case the tetragonal cell has lost many of its eighth bonds, and the tetragonal cell is closer to cubic than to tetragonal."}, "the non-polar orthorhombic (Pbcn) phase's energy over the polar phase's, in meV per formula unit": {"r²SCAN+rVV10": 24.7, "r²SCAN": 16.0, "HSE06": 6.9, "methods_agree_on_the_sign": "yes among these, but there is no value in PBEsol and LDA", "note": "The other case's record lists a doubt on this."}, "the polar phase's gap, in eV": {"r²SCAN+rVV10": -0.3, "r²SCAN": -0.28, "PBEsol": -0.25, "LDA": -0.22, "HSE06": -0.3, "methods_agree_on_the_sign": "yes"}, "the polar phase's last filled and first empty levels, in eV": {"HSE06": [0.03, -0.28]}}, "phases": {"polar orthorhombic (Pca2₁)": {"search": "PET-MAD relaxed 283 starts, of which 188 kept this phase, and r²SCAN+rVV10 refined 7.", "r²SCAN+rVV10": {"a_b_c_A": [5.249, 5.117, 5.116], "volume_per_cation_site_A3": 34.35, "by_element": {"La": {"coordination": 7.4, "bond_A": 2.447, "bader_charge_e": 2.14}, "Hf": {"bond_A": 2.127, "bader_charge_e": 2.72}, "O": {"coordination": 3.2, "bond_A": 2.139, "bader_charge_e": -1.37}}, "mean_anion_shifts_from_fluorite_A": {"tetragonal_along_a": 0.328, "polar_along_c": 0.235, "antipolar_along_c": 0.219}, "rms_shift_from_the_pure_phase_A": 0.33}, "r²SCAN": {"a_b_c_A": [5.265, 5.128, 5.133]}, "PBEsol": {"a_b_c_A": [5.242, 5.113, 5.113]}, "LDA": {"a_b_c_A": [5.195, 5.072, 5.068]}, "gap_eV": {"r²SCAN+rVV10": 4.19, "r²SCAN": 4.24, "PBEsol": 3.73, "LDA": 3.7, "HSE06": 5.34}, "lowest_sites_found": [{"what": "anion vacancy", "bonded_sites": ["Hf", "La", "La"], "nearest_dopant_A": 2.0, "nearest_vacancy_A": 5.1}, {"what": "anion vacancy", "bonded_sites": ["Hf", "Hf", "La"], "nearest_dopant_A": 2.0, "nearest_vacancy_A": 5.1}]}, "monoclinic (P2₁/c)": {"search": "PET-MAD relaxed 203 starts, of which 176 kept this phase, and r²SCAN+rVV10 refined 15.", "r²SCAN+rVV10": {"a_b_c_A": [5.322, 5.147, 5.231], "angles_deg": [90.0, 90.0, 98.0], "volume_per_cation_site_A3": 35.48, "by_element": {"La": {"coordination": 7.1, "bond_A": 2.426, "bader_charge_e": 2.15}, "Hf": {"coordination": 6.4, "bond_A": 2.119, "bader_charge_e": 2.71}, "O": {"coordination": 3.2, "bond_A": 2.134, "bader_charge_e": -1.36}}}, "r²SCAN": {"a_b_c_A": [5.358, 5.168, 5.237], "angles_deg": [90.0, 90.0, 98.2]}, "PBEsol": {"a_b_c_A": [5.329, 5.149, 5.224], "angles_deg": [90.0, 90.0, 98.3]}, "LDA": {"a_b_c_A": [5.271, 5.102, 5.185], "angles_deg": [90.0, 90.0, 98.2]}, "gap_eV": {"r²SCAN+rVV10": 4.51, "r²SCAN": 4.55, "PBEsol": 4.0, "LDA": 3.97, "HSE06": 5.66}, "last_filled_and_first_empty_levels'_shifts_from_the_polar_phase_eV": {"HSE06": [-0.1, 0.22]}, "lowest_sites_found": [{"what": "anion vacancy", "bonded_sites": ["Hf", "Hf", "La"], "nearest_dopant_A": 2.1, "nearest_vacancy_A": 4.1}, {"what": "anion vacancy", "bonded_sites": ["Hf", "Hf", "La"], "nearest_dopant_A": 2.1, "nearest_vacancy_A": 4.1}]}, "antipolar orthorhombic (Pbca)": {"search": "PET-MAD relaxed 203 starts, of which 173 kept this phase, and r²SCAN+rVV10 refined 13.", "r²SCAN+rVV10": {"a_b_c_A": [5.243, 5.082, 5.147], "volume_per_cation_site_A3": 34.28, "by_element": {"La": {"coordination": 7.1, "bond_A": 2.429, "bader_charge_e": 2.15}, "Hf": {"bond_A": 2.128, "bader_charge_e": 2.72}, "O": {"coordination": 3.3, "bond_A": 2.141, "bader_charge_e": -1.37}}}, "r²SCAN": {"a_b_c_A": [5.257, 5.095, 5.163]}, "PBEsol": {"a_b_c_A": [5.237, 5.076, 5.137]}, "LDA": {"a_b_c_A": [5.191, 5.036, 5.091]}, "gap_eV": {"r²SCAN+rVV10": 4.43, "r²SCAN": 4.46, "PBEsol": 3.87, "LDA": 3.82, "HSE06": 5.56}, "last_filled_and_first_empty_levels'_shifts_from_the_polar_phase_eV": {"HSE06": [-0.04, 0.19]}, "lowest_sites_found": [{"what": "anion vacancy", "bonded_sites": ["Hf", "Hf", "La", "La"], "nearest_dopant_A": 2.2, "nearest_vacancy_A": 3.4}, {"what": "anion vacancy", "bonded_sites": ["Hf", "Hf", "La"], "nearest_dopant_A": 2.0, "nearest_vacancy_A": 3.4}]}, "tetragonal (P4₂/nmc)": {"search": "PET-MAD relaxed 355 starts, of which 191 kept this phase, and r²SCAN+rVV10 refined 16.", "r²SCAN+rVV10": {"a_b_c_A": [5.175, 5.117, 5.174], "volume_per_cation_site_A3": 34.25, "by_element": {"La": {"coordination": 7.3, "bond_A": 2.438, "bader_charge_e": 2.16}, "Hf": {"bond_A": 2.131, "bader_charge_e": 2.73}, "O": {"coordination": 3.2, "bond_A": 2.146, "bader_charge_e": -1.37}}, "rms_shift_from_the_pure_phase_A": 0.4, "share_of_Hf_and_Zr_with_eight_bonds_of_those_that_vacancies_allow": 0.48}, "r²SCAN": {"a_b_c_A": [5.205, 5.133, 5.182]}, "PBEsol": {"a_b_c_A": [5.156, 5.115, 5.17]}, "LDA": {"a_b_c_A": [5.103, 5.071, 5.129]}, "gap_eV": {"r²SCAN+rVV10": 4.68, "r²SCAN": 4.69, "PBEsol": 4.09, "LDA": 4.01, "HSE06": 5.84}, "last_filled_and_first_empty_levels'_shifts_from_the_polar_phase_eV": {"HSE06": [-0.19, 0.32]}, "lowest_sites_found": [{"what": "anion vacancy", "bonded_sites": ["Hf", "Hf", "Hf", "La"], "nearest_dopant_A": 2.1, "nearest_vacancy_A": 3.3}, {"what": "anion vacancy", "bonded_sites": ["Hf", "Hf", "Hf", "La"], "nearest_dopant_A": 2.1, "nearest_vacancy_A": 3.3}]}, "non-polar orthorhombic (Pbcn)": {"search": "PET-MAD relaxed 331 starts, of which 165 kept this phase, and r²SCAN+rVV10 refined 15.", "r²SCAN+rVV10": {"a_b_c_A": [5.572, 5.016, 5.224], "volume_per_cation_site_A3": 36.5, "by_element": {"La": {"coordination": 6.4, "bond_A": 2.422, "bader_charge_e": 2.15}, "Hf": {"coordination": 5.8, "bond_A": 2.086, "bader_charge_e": 2.72}, "O": {"coordination": 2.8, "bond_A": 2.102, "bader_charge_e": -1.37}}}, "r²SCAN": {"a_b_c_A": [5.69, 5.004, 5.255]}, "PBEsol": {"a_b_c_A": [5.558, 5.019, 5.216]}, "gap_eV": {"r²SCAN+rVV10": 3.95, "r²SCAN": 3.87, "PBEsol": 3.5, "HSE06": 5.04}, "last_filled_and_first_empty_levels'_shifts_from_the_polar_phase_eV": {"HSE06": [-0.26, -0.56]}, "lowest_sites_found": [{"what": "anion vacancy", "bonded_sites": ["Hf", "La", "La"], "nearest_dopant_A": 2.0, "nearest_vacancy_A": 4.2}, {"what": "anion vacancy", "bonded_sites": ["Hf", "La", "La"], "nearest_dopant_A": 2.0, "nearest_vacancy_A": 4.2}]}}, "r²SCAN+rVV10_structure_of_the_polar_phase": {"cell_A": [[10.497, 0.0, 0.0], [0.0, 10.233, 0.0], [0.0, 0.0, 10.232]], "fractional_positions": {"La": "0.0046 0.9957 0.0012; 0.4726 0.4968 0.0031; 0.7517 0.2625 0.9936; 0.7331 0.7450 0.9996", "Hf": "0.0244 0.0107 0.4922; 0.9909 0.2448 0.2495; 0.9954 0.2374 0.7495; 0.9922 0.4965 0.0170; 0.0239 0.5083 0.5039; 0.9873 0.7417 0.2540; 0.9984 0.7462 0.7429; 0.2458 0.0122 0.2507; 0.2381 0.0034 0.7404; 0.2695 0.2291 0.9953; 0.2739 0.2443 0.5045; 0.2345 0.5070 0.2533; 0.2338 0.5083 0.7552; 0.2416 0.7512 0.0235; 0.2724 0.7414 0.4991; 0.5025 0.0069 0.0145; 0.5221 0.0070 0.4936; 0.4916 0.2442 0.2535; 0.4908 0.2260 0.7465; 0.5182 0.5093 0.5037; 0.4925 0.7420 0.2496; 0.4914 0.7415 0.7456; 0.7437 0.0149 0.2487; 0.7435 0.0149 0.7247; 0.7754 0.2452 0.4983; 0.7382 0.5104 0.2577; 0.7375 0.5078 0.7349; 0.7687 0.7474 0.5003", "O": "0.1429 0.1405 0.1293; 0.1261 0.1426 0.3707; 0.1399 0.1405 0.6172; 0.1370 0.1441 0.8627; 0.0906 0.3973 0.1742; 0.1892 0.4078 0.4292; 0.0794 0.4023 0.6715; 0.2424 0.4112 0.9297; 0.1197 0.6295 0.1207; 0.1237 0.6418 0.3752; 0.1423 0.6455 0.6229; 0.0785 0.5996 0.8648; 0.1200 0.8719 0.1712; 0.1893 0.9066 0.4227; 0.0728 0.9102 0.6646; 0.1812 0.8782 0.8909; 0.3820 0.1210 0.1332; 0.3740 0.1094 0.3782; 0.3902 0.0997 0.6238; 0.3636 0.0784 0.8810; 0.3436 0.3607 0.1740; 0.4411 0.3413 0.4313; 0.3273 0.3338 0.6837; 0.4728 0.2862 0.9343; 0.3585 0.6333 0.1464; 0.3764 0.6052 0.3845; 0.3882 0.5950 0.6332; 0.3388 0.6541 0.8744; 0.3599 0.8790 0.1257; 0.4316 0.8511 0.4066; 0.3317 0.8426 0.6628; 0.5316 0.8435 0.9107; 0.6231 0.1240 0.1268; 0.6273 0.1468 0.3745; 0.6390 0.1455 0.6166; 0.6167 0.0913 0.8620; 0.6058 0.3798 0.1771; 0.6903 0.4141 0.4374; 0.5772 0.3962 0.6861; 0.6154 0.6222 0.1415; 0.6211 0.6488 0.3791; 0.6377 0.6429 0.6175; 0.6027 0.6093 0.8516; 0.6032 0.8861 0.1635; 0.6894 0.9100 0.4196; 0.5804 0.9004 0.6544; 0.8752 0.1293 0.1348; 0.8760 0.1099 0.3750; 0.8899 0.1065 0.6144; 0.8639 0.1006 0.8554; 0.8535 0.3744 0.1738; 0.9398 0.3437 0.4294; 0.8235 0.3339 0.6852; 0.9746 0.3218 0.9285; 0.8778 0.6187 0.1405; 0.8729 0.6086 0.3871; 0.8907 0.6036 0.6390; 0.8124 0.5106 0.9163; 0.8589 0.8734 0.1739; 0.9382 0.8426 0.4283; 0.8226 0.8392 0.6752; 0.9232 0.8042 0.9090"}}, "notes_on_the_results": {"doubts": ["The cell that is listed as the polar phase is strongly distorted, and lies 31% of the way to the antipolar phase. The other energies count from it.", "The cell that is listed as tetragonal is so only on average. It has distorted with the cell's own period, and only 48% of the Hf and Zr that could have eight bonds keep them. An undistorted tetragonal phase would lie higher.", "In LDA, the Pbcn phase relaxed to a structure nearer to the polar phase. It ended 0.26 Å rms from the pure polar phase, with 1 atom over 0.7 Å from its sites, and 12% of the way to the antipolar phase."]}, "run_times": ["one phase's search with PET-MAD, and its r²SCAN+rVV10 relaxations in our DFT code, 10 runs (94 atoms): 680 to 6,906 s each on 8 vCPUs (AMD EPYC, AMD EPYC 9755, Intel Xeon).", "tighter r²SCAN+rVV10 relaxations of the phases in our DFT code, 5 runs (94 atoms): 84 to 303 s each on 8 vCPUs (AMD EPYC 9755).", "r²SCAN+rVV10 single points in our DFT code, with a search for lower electronic states and Bader charges (94 atoms): 1,756 s on 8 vCPUs (AMD EPYC 9755).", "the phases, bands and saddle relaxed again in r²SCAN, in our DFT code, with steps from PET-MAD (94 atoms): 1,447 s on 8 vCPUs (AMD EPYC 9755).", "tighter r²SCAN relaxations of the phases in our DFT code (94 atoms): 453 s on 8 vCPUs (AMD EPYC 9755).", "r²SCAN single points in our DFT code, with a search for lower electronic states (94 atoms): 773 s on 8 vCPUs (AMD EPYC 9755).", "the phases, bands and saddle relaxed again in PBEsol, in our DFT code, with steps from PET-MAD (94 atoms): 1,011 s on 8 vCPUs (Intel Xeon 6975P-C).", "tighter PBEsol relaxations of the phases in our DFT code (94 atoms): 331 s on 8 vCPUs (AMD EPYC 9755).", "PBEsol single points in our DFT code, with a search for lower electronic states (94 atoms): 214 s on 8 vCPUs (AMD EPYC 9755).", "the phases, bands and saddle relaxed again in LDA, in our DFT code, with steps from PET-MAD (94 atoms): 984 s on 8 vCPUs (AMD EPYC 9755).", "tighter LDA relaxations of the phases in our DFT code (94 atoms): 180 s on 8 vCPUs (AMD EPYC 9755).", "LDA single points in our DFT code, with a search for lower electronic states (94 atoms): 184 s on 8 vCPUs (AMD EPYC 9755).", "HSE06 single points in our DFT code, with a search for lower electronic states, 2 runs (94 atoms): 15 to 66 s each on one H100."]}